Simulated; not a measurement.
{"formula": "SrNi2Al9", "space_group": "P6/mmm", "property": "orbital make-up of the electronic states", "method": {"name": "r²SCAN, with Löwdin's projections of the states", "program": "our DFT code", "known_error": "In our tests on 61 crystals, our DFT code and VASP agreed within 0.05 eV on a centre and 1 point on a share nine times in ten, but another choice of orbitals often changes a share by 10 to 60% of itself, and typically moves a centre by 0.1 eV, or by 0.3 for an early metal's d and 0.7 for a metal's p."}, "notes": ["Our DFT code projects the states on free atoms' orbitals, made orthogonal by Löwdin's method, and our own script averages over energy, so counts and shares are approximate.", "A shell's centre is the mean energy of the middle 80% of its filled states, over all its element's atoms, and its marks are the means around their 10% and 90% points. Its count includes its share of the bonds, so a formally empty shell has one too.", "Energies are from the Fermi level, and states are counted down to −12 eV, or −17 for Al 3p. A shell may have gaps between its marks, so its centre is a mean and needn't be a level. Weight in a distant band can pull a mark far out, and the centre too.", "Densities of states are of both spins, and are converged to about 5%, except beside narrow peaks and in dips. Those at the Fermi level are averaged over about 0.1 eV, so beside a steep edge they take in its tail.", "The rest of the states lies in shells that aren't named, such as most elements' outer s, or in no orbital, as between the atoms. Most metals' empty p shells aren't projected on, so their neighbours' counts and shares take in part of that weight.", "The empty d shell of Sr is projected on for the shares, and not for the counts.", "The d shell of Sr is wide enough to take in part of the neighbours' states, so its weight at the Fermi level can be too high."], "structure": {"cell": {"a": 7.869, "c": 3.915}, "sites": [["Sr", "1a", 0, 0, 0], ["Ni", "2c", "1/3", "2/3", 0], ["Al", "3f", 0.5, 0, 0], ["Al", "6m", 0.2128, 0.4256, 0.5]], "relaxed_in": "r²SCAN", "starting_structure": "a calculated one from the Materials Project"}, "values": {"filled_shells": {"Ni 3d": {"electrons_per_atom": 8.9, "centre_eV": -3.42, "lower_mark_eV": -4.6, "upper_mark_eV": -2.1}, "Al 3p": {"electrons_per_atom": 2.3, "centre_eV": -4.16, "lower_mark_eV": -8.4, "upper_mark_eV": -1.3}}, "states_at_the_fermi_level_per_eV_per_atom": 0.3, "mean_states_per_eV_per_atom_in_ranges_from_the_fermi_level": {"−1.5 to 0 eV": 0.23, "−0.3 to 0 eV": 0.27, "0 to 0.3 eV": 0.37, "0 to 1.5 eV": 0.45}, "shares_at_the_fermi_level_percent": {"Al 3p": 40, "Ni 3d": 17, "Sr 4d": 12, "the rest": 32}, "states_at_the_fermi_level_per_eV_per_atom_of_its_element": {"Sr 4d": 0.42, "Ni 3d": 0.3, "Al 3p": 0.16}}, "ground_state": {"method": "r²SCAN", "program": "our DFT code", "energy_above_hull_meV_per_atom": 0, "magnetic_order": "none"}, "notes_on_the_results": {"notes": ["Within 1.5 eV of the Fermi level the density of states, per eV and atom and averaged over about 0.1 eV, is highest (0.52) at +1.25 eV. Within 1.5 eV of the Fermi level it is lowest (0.12) at −0.80 eV."]}, "run_times": {"this_property": ["Our DFT code, r²SCAN single point with density of states, 2 runs (12 atoms, 225 k-points, 1,700-point k-mesh for the density of states): 6 to 7 s each on 16 vCPUs (AMD EPYC).", "Of these, the runs added for the analysis of the shells used 1.9 vCPU-minutes.", "Of these, the runs added for the analysis of the Fermi level used 96 vCPU-seconds."]}}